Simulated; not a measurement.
{"material": "amorphous In₆₈Sn₁₄Ga₁₂Zn₆ oxide", "family": "amorphous oxide semiconductors", "design": {"base": "In", "second": "Ga", "second_percent": 12, "third": "Sn", "third_percent": 14, "fourth": "Zn", "fourth_percent": 6}, "nominal_atomic_percent": {"Ga": 4.72, "In": 26.77, "O": 60.63, "Sn": 5.51, "Zn": 2.36}, "method": "One cell of this glass, which learned potentials quenched from the melt and DFT then relaxed. One cell's values scatter about the glass's. Springs kept the hot anions from pairing. So fast a quench leaves more disorder than a real glass has, and the composition may really crystallise or unmix. VASP then calculated the cells in r²SCAN+rVV10 at one k-point, without spin. A cell counts as relaxed if no force is over 0.15 eV/Å. A learned potential proposes how the ions follow a strain or a field, and directions in which it slides are pinned. That can leave one cell's modulus a fifth too high. The moduli are Voigt's averages, an upper bound. Neighbours are counted within 1.32 times the cation's usual distance to its three nearest anions, and their means are over the cations. The mean bond length averages each kind of bond's median. The formation energy is from the elements' crystals and molecules, whose runs had their own cutoff and k-meshes, with no correction. The electrons' responses are plain r²SCAN's. The spectrum is of independent electrons on a finer mesh, with the empty bands raised by HSE06's shift. Tauc's line is fitted where α is 30,000 to 200,000 per cm, and no gap is given where it ends well below the cells' lowest transitions. The index is at 633 nm, from ε∞ in a finite field, with that spectrum's dispersion.", "check_against_measurements": {"summary": "Against measurements on dense films and bulk glasses of oxides and oxynitrides, this method's mean error, and its root-mean-square error in a change, were: density 1% low and 5% (45 cases); Young's modulus 18% low and 21% (29 cases); index 1% high and 3% (34 cases); dielectric constant κ 3% low and 37% (76 cases); Tauc gap 13% low and 23% (31 cases, and 1 with no value). Over amorphous materials of all sorts, they were 1% high and 2% for 50 bond lengths, and 1% high and 13% for 53 coordination numbers. No formation energy or thermal conductivity was compared.", "properties": {"density": {"bar": "met", "least_change_taken_as_resolved": "12%"}, "Young's modulus": {"bar": "missed, with an error in a change of 21% (23% among films), against a bar of 11% and 64% for predicting no change", "least_change_taken_as_resolved": "26%"}, "refractive index": {"bar": "missed, with an error in a change of 4.1% among films, against a bar of 3.5% and 19% for predicting no change", "least_change_taken_as_resolved": "7%"}, "dielectric constant κ": {"bar": "missed, with an error in a change of 37% (45% among films), against a bar of 15% and 90% for predicting no change", "least_change_taken_as_resolved": "57%"}, "mean bond length": {"bar": "missed, with an error in a change of 2.7% among films, against a bar of 2% and 22% for predicting no change", "least_change_taken_as_resolved": "4%"}, "mean coordination number": {"bar": "missed, with an error in a change of 13% (15% among films), against a bar of 10% and 69% for predicting no change", "least_change_taken_as_resolved": "17%"}}}, "atoms_in_the_cell": {"Ga": 5, "In": 27, "O": 62, "Sn": 6, "Zn": 2}, "density_g_per_cm3": 6.596, "youngs_modulus_gpa": 106.203, "mean_coordination": 5.4, "mean_bond_length_angstrom": 2.105, "formation_energy_ev_per_atom": -1.802, "bulk_modulus_gpa": 110.268, "shear_modulus_gpa": 39.643, "failures": [], "structure_from_the_learned_potential": {"cubic_cell_side_angstrom": 11.037, "positions_angstrom": {"Ga": [[5.26, 8.778, 10.817], [5.761, 3.665, 0.427], [9.675, 10.942, 4.56], [2.746, 6.633, 0.85], [10.684, 2.893, 5.103]], "In": [[10.507, 8.396, 2.207], [9.913, 6.289, 7.17], [3.842, 8.608, 3.054], [10.057, 0.495, 0.367], [7.023, 0.376, 10.495], [1.917, 9.665, 0.365], [7.764, 6.561, 1.165], [1.692, 2.923, 0.559], [5.66, 10.693, 7.234], [4.211, 0.807, 1.363], [10.979, 6.045, 10.927], [2.233, 10.523, 6.154], [2.31, 4.853, 6.124], [1.348, 0.463, 3.075], [0.156, 2.901, 8.257], [1.732, 7.891, 8.544], [7.033, 1.858, 3.996], [4.393, 7.854, 6.181], [8.317, 4.443, 9.138], [5.222, 2.551, 8.626], [8.643, 4.808, 3.783], [6.106, 4.835, 6.294], [10.321, 10.481, 7.887], [7.53, 7.73, 4.795], [2.436, 0.654, 9.056], [3.792, 2.422, 4.037], [7.174, 9.81, 2.343]], "O": [[4.113, 4.186, 7.26], [0.05, 6.839, 8.974], [6.97, 3.483, 7.754], [5.025, 6.264, 5.091], [8.219, 0.147, 3.465], [8.316, 6.436, 8.569], [2.913, 4.417, 4.156], [3.934, 9.67, 6.906], [9.42, 5.292, 1.791], [10.683, 4.299, 3.974], [6.496, 1.15, 5.943], [7.865, 5.714, 5.503], [7.989, 3.142, 2.663], [2.914, 10.27, 2.259], [9.546, 7.517, 0.45], [4.097, 1.065, 7.919], [1.521, 5.024, 1.104], [2.668, 0.83, 4.718], [1.17, 7.698, 0.743], [2.573, 2.088, 2.28], [1.006, 3.216, 6.341], [5.591, 3.625, 4.555], [8.613, 9.261, 8.59], [6.774, 5.91, 2.892], [6.84, 0.926, 8.515], [7.412, 4.453, 0.077], [9.085, 11.005, 6.281], [3.543, 6.565, 2.555], [5.836, 8.806, 3.661], [10.984, 9.671, 4.133], [9.749, 4.262, 7.611], [10.849, 2.256, 1.253], [10.87, 1.283, 4.241], [4.898, 4.196, 9.881], [1.776, 2.801, 9.513], [0.801, 9.051, 6.917], [10.88, 10.276, 9.94], [5.673, 6.494, 7.894], [8.443, 8.163, 2.859], [9.595, 1.559, 8.384], [3.802, 8.312, 0.726], [6.528, 8.626, 6.542], [5.786, 9.444, 9.162], [8.375, 10.161, 0.524], [2.535, 0.735, 0.059], [4.656, 4.014, 1.784], [3.011, 6.665, 7.355], [0.495, 7.033, 3.367], [5.268, 1.215, 3.087], [2.564, 9.534, 9.43], [2.869, 6.395, 10.03], [10.076, 4.205, 10.363], [8.778, 2.725, 5.379], [2.621, 8.538, 4.852], [5.487, 1.882, 10.911], [9.552, 7.789, 5.722], [0.233, 10.328, 1.608], [5.702, 10.308, 0.827], [6.6, 7.491, 10.691], [8.463, 1.824, 0.002], [1.058, 0.635, 7.523], [0.732, 6.204, 6.106]], "Sn": [[0.524, 7.961, 5.143], [4.106, 5.602, 8.746], [7.058, 7.965, 8.493], [4.88, 5.246, 3.335], [8.128, 1.714, 7.025], [9.145, 3.421, 1.022]], "Zn": [[9.423, 8.906, 10.249], [1.125, 5.191, 3.104]]}}, "structure_relaxed_by_dft": {"cubic_cell_side_angstrom": 10.998, "positions_angstrom": {"Ga": [[5.198, 8.751, 10.762], [5.742, 3.636, 0.428], [9.649, 10.909, 4.542], [2.724, 6.594, 0.859], [10.643, 2.908, 5.097]], "In": [[10.456, 8.347, 2.182], [9.869, 6.269, 7.116], [3.83, 8.58, 3.052], [10.013, 0.478, 0.335], [6.984, 0.328, 10.429], [1.886, 9.631, 0.364], [7.716, 6.503, 1.125], [1.711, 2.921, 0.571], [5.639, 10.656, 7.192], [4.19, 0.8, 1.364], [10.942, 6.001, 10.875], [2.232, 10.499, 6.153], [2.307, 4.837, 6.11], [1.328, 0.455, 3.069], [0.177, 2.874, 8.235], [1.73, 7.88, 8.533], [7.005, 1.846, 3.983], [4.375, 7.821, 6.158], [8.301, 4.418, 9.095], [5.19, 2.552, 8.581], [8.596, 4.794, 3.761], [6.102, 4.823, 6.267], [10.291, 10.436, 7.857], [7.528, 7.747, 4.8], [2.448, 0.66, 9.034], [3.776, 2.404, 4.045], [7.154, 9.761, 2.316]], "O": [[4.112, 4.167, 7.233], [0.021, 6.852, 8.94], [6.948, 3.48, 7.722], [5.017, 6.237, 5.072], [8.184, 0.133, 3.451], [8.276, 6.408, 8.516], [2.9, 4.399, 4.145], [3.913, 9.619, 6.913], [9.397, 5.26, 1.776], [10.638, 4.322, 3.974], [6.465, 1.145, 5.913], [7.857, 5.724, 5.486], [7.949, 3.122, 2.641], [2.887, 10.225, 2.254], [9.489, 7.448, 0.434], [4.068, 1.071, 7.847], [1.512, 5.001, 1.109], [2.645, 0.828, 4.716], [1.139, 7.665, 0.731], [2.561, 2.08, 2.295], [1.023, 3.202, 6.324], [5.579, 3.608, 4.539], [8.574, 9.259, 8.573], [6.728, 5.864, 2.844], [6.805, 0.939, 8.475], [7.394, 4.434, 0.066], [9.057, 10.985, 6.266], [3.513, 6.534, 2.57], [5.825, 8.779, 3.66], [0.008, 9.679, 4.143], [9.733, 4.238, 7.568], [10.823, 2.227, 1.225], [10.809, 1.318, 4.194], [4.903, 4.201, 9.844], [1.81, 2.816, 9.483], [0.809, 9.031, 6.911], [10.889, 10.205, 9.901], [5.635, 6.508, 7.866], [8.417, 8.12, 2.852], [9.556, 1.551, 8.389], [3.765, 8.26, 0.734], [6.519, 8.619, 6.528], [5.77, 9.455, 9.136], [8.348, 10.094, 0.503], [2.506, 0.735, 0.072], [4.604, 3.986, 1.768], [2.987, 6.639, 7.33], [0.514, 7.027, 3.354], [5.246, 1.192, 3.086], [2.623, 9.502, 9.416], [2.825, 6.354, 9.991], [10.059, 4.161, 10.31], [8.728, 2.738, 5.362], [2.627, 8.493, 4.846], [5.447, 1.855, 10.855], [9.535, 7.819, 5.704], [0.199, 10.281, 1.603], [5.662, 10.256, 0.836], [6.537, 7.45, 10.628], [8.404, 1.796, 0.01], [1.048, 0.656, 7.519], [0.73, 6.186, 6.078]], "Sn": [[0.55, 7.95, 5.126], [4.089, 5.589, 8.717], [7.032, 7.949, 8.477], [4.849, 5.213, 3.323], [8.098, 1.72, 7.011], [9.122, 3.386, 1.014]], "Zn": [[9.439, 8.82, 10.186], [1.146, 5.182, 3.112]]}}, "run_times": ["melt and quench on the learned potential PET-MAD-S 1.6 (with VASP's single points, to correct its pressure), 6 runs (97 to 102 atoms): 3,633 to 6,365 s each on 16 vCPUs (AMD EPYC, Intel Xeon).", "r²SCAN+rVV10 relaxation in VASP, 6 runs (97 to 102 atoms): 1,039 to 7,721 s each on 16 vCPUs (AMD EPYC).", "r²SCAN response to a field in VASP, 4 runs (97 to 102 atoms): 2,381 to 5,478 s each on 16 vCPUs (AMD EPYC).", "r²SCAN+rVV10 force constants in VASP, 4 runs (97 to 102 atoms): 1,469 to 5,171 s each on 16 vCPUs (AMD EPYC, Intel Xeon).", "r²SCAN+rVV10 elastic constants in VASP, 6 runs (97 to 102 atoms): 2,401 to 4,380 s each on 16 vCPUs (AMD EPYC, Intel Xeon).", "HSE06 levels in VASP, 4 runs (97 to 102 atoms): 263 to 318 s each on 16 vCPUs (AMD EPYC).", "r²SCAN optical spectrum in VASP, 4 runs (97 to 102 atoms): 1,893 to 3,217 s each on 16 vCPUs (AMD EPYC, Intel Xeon)."]}